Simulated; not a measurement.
{"material": "amorphous Mg₀.₈La₀.₂O₁.₁ on 4H-SiC", "family": "amorphous insulators on GaN and silicon carbide", "design": {"channel": "4H-SiC", "host": "Mg", "guest": "La", "share": 0.2, "nitrogen": 0}, "what": "one periodic stack of amorphous Mg₀.₈La₀.₂O₁.₁ and 4H-SiC(0001), with two interfaces", "formula": "La10Mg40C120H24O67Si120", "method": "Quenched from the melt with the learned potential PET-MAD, and partly relaxed in r²SCAN with the channel's inner planes held. The barriers use this stack's line-up, HSE06 edges for the channel, and dielectric-dependent PBE0 edges for the vibrating glass. The channel is two mirrored halves, whose backs are capped with hydrogen and face each other across a gap.", "check_against_measurements": {"summary": "Barriers for holes were compared with 18 photoemission values from three groups, mostly of simple oxides on GaN. A change of insulator within one group's values was 0.63 eV off, against 1.03 eV for predicting no change, but among the metal oxides alone it was hardly better than predicting no change. Barriers for electrons failed the same check (1.6 eV off, no better than no change), and oxynitrides, the interface's own dipole and the other properties are unchecked.", "properties": {"barrier for holes": {"bar": "missed, with an error in a change of 0.63 eV, where 0.5 was allowed and predicting no change gives 1.03", "least_change_taken_as_resolved": "0.65 eV"}}, "failed": {"barrier for electrons": "an error in a change of 1.63 eV, against a bar of 0.50 and 1.60 for predicting no change"}}, "known_limit": "Against 12 measured cases on GaN and SiC, ten of this method's conduction edges were within about 0.8 eV, as often high as low. MgO's was about 3 eV too low, and that of an oxide of Al and Ti 1.5 eV too high. So a change in the barrier for electrons between insulators was no better than predicting none.", "caveats": ["By our own rule, a cell is partly crystallised if its cations' strongest Bragg peak is over half a perfect crystal's. Glassy ones have 0.15 to 0.4 of it, and some lie between.", "The hybrid's gaps of these glasses can miss those of real films by about 2 eV either way. Silica's is 9.9 eV against a measured 8.9 (Afanas'ev and Stesmans, 2000), and MgO's barriers on GaN are 2.3 eV for holes and 0.1 for electrons, against a measured 1.2 and 2.8 (Supardan and colleagues, 2019)."], "why_null": "On GaN, this method put the conduction edge about 3 eV too low for MgO, and 1.5 eV too high for an oxide of Al and Ti, so it gives no barrier for electrons for insulators like those.", "quench_ps": 13.8, "partly_crystallised": false, "strongest_bragg_peak_of_the_cations": 0.407, "barriers_ev": {"electrons": null, "holes": 1.813}, "r2scan_gap_at_one_k_point_ev": 2.726, "largest_force_left_ev_angstrom": 0.095, "structure_from_learned_potential": {"lattice_angstrom": [[9.228, 5.328, 0.0], [-9.228, 5.328, 0.0], [0.0, 0.0, 45.105]], "sites_fractional": [["Si", 0.9977, 0.5018, 0.6088], ["Si", 0.1659, 0.8386, 0.6089], ["Si", 0.9946, 0.0009, 0.6074], ["Si", 0.1594, 0.3336, 0.6065], ["Si", 0.3349, 0.6714, 0.6087], ["Si", 0.3314, 0.1681, 0.6072], ["Si", 0.4957, 0.4996, 0.6057], ["Si", 0.6666, 0.8353, 0.6078], ["Si", 0.4961, 0.0008, 0.6085], ["Si", 0.6632, 0.3332, 0.6072], ["Si", 0.8323, 0.6701, 0.6068], ["Si", 0.8289, 0.1684, 0.6097], ["C", 0.166, 0.6698, 0.5954], ["C", 0.3314, 0.0015, 0.594], ["C", 0.1639, 0.168, 0.5938], ["C", 0.3287, 0.5016, 0.5937], ["C", 0.4994, 0.8358, 0.5942], ["C", 0.4975, 0.3336, 0.5931], ["C", 0.6646, 0.6676, 0.5933], ["C", 0.8305, 0.0031, 0.5941], ["C", 0.6633, 0.1663, 0.5942], ["C", 0.8318, 0.5017, 0.5941], ["C", 0.9993, 0.8358, 0.5937], ["C", 0.9944, 0.3345, 0.594], ["Si", 0.1666, 0.6673, 0.5524], ["Si", 0.333, 0.0, 0.5519], ["Si", 0.1661, 0.1667, 0.5517], ["Si", 0.3323, 0.5006, 0.5516], ["Si", 0.4999, 0.8339, 0.552], ["Si", 0.4996, 0.333, 0.5514], ["Si", 0.6665, 0.6671, 0.5515], ["Si", 0.8327, 0.0008, 0.552], ["Si", 0.6662, 0.1662, 0.5521], ["Si", 0.8333, 0.5001, 0.5519], ["Si", 0.0002, 0.8338, 0.5518], ["Si", 0.9985, 0.3333, 0.5519], ["C", 0.1667, 0.5, 0.5379], ["C", 0.3333, 0.8333, 0.5379], ["C", 0.1667, 1.0, 0.5379], ["C", 0.3333, 0.3333, 0.5379], ["C", 0.5, 0.6667, 0.5379], ["C", 0.5, 0.1667, 0.5379], ["C", 0.6667, 0.5, 0.5379], ["C", 0.8333, 0.8333, 0.5379], ["C", 0.6667, 1.0, 0.5379], ["C", 0.8333, 0.3333, 0.5379], ["C", 0.0, 0.6667, 0.5379], ["C", 0.0, 0.1667, 0.5379], ["Si", 0.1667, 0.5, 0.4959], ["Si", 0.3333, 0.8333, 0.4959], ["Si", 0.1667, 1.0, 0.4959], ["Si", 0.3333, 0.3333, 0.4959], ["Si", 0.5, 0.6667, 0.4959], ["Si", 0.5, 0.1667, 0.4959], ["Si", 0.6667, 0.5, 0.4959], ["Si", 0.8333, 0.8333, 0.4959], ["Si", 0.6667, 1.0, 0.4959], ["Si", 0.8333, 0.3333, 0.4959], ["Si", 0.0, 0.6667, 0.4959], ["Si", 0.0, 0.1667, 0.4959], ["C", 0.1667, 0.6667, 0.4819], ["C", 0.3333, 0.0, 0.4819], ["C", 0.1667, 0.1667, 0.4819], ["C", 0.3333, 0.5, 0.4819], ["C", 0.5, 0.8333, 0.4819], ["C", 0.5, 0.3333, 0.4819], ["C", 0.6667, 0.6667, 0.4819], ["C", 0.8333, 0.0, 0.4819], ["C", 0.6667, 0.1667, 0.4819], ["C", 0.8333, 0.5, 0.4819], ["C", 0.0, 0.8333, 0.4819], ["C", 0.0, 0.3333, 0.4819], ["Si", 0.1667, 0.6667, 0.4401], ["Si", 0.3333, 0.0, 0.4401], ["Si", 0.1667, 0.1667, 0.4401], ["Si", 0.3333, 0.5, 0.4401], ["Si", 0.5, 0.8333, 0.4401], ["Si", 0.5, 0.3333, 0.4401], ["Si", 0.6667, 0.6667, 0.4401], ["Si", 0.8333, 0.0, 0.4401], ["Si", 0.6667, 0.1667, 0.4401], ["Si", 0.8333, 0.5, 0.4401], ["Si", 0.0, 0.8333, 0.4401], ["Si", 0.0, 0.3333, 0.4401], ["C", 1.0, 0.5, 0.4263], ["C", 0.1667, 0.8333, 0.4263], ["C", 0.0, 0.0, 0.4263], ["C", 0.1667, 0.3333, 0.4263], ["C", 0.3333, 0.6667, 0.4263], ["C", 0.3333, 0.1667, 0.4263], ["C", 0.5, 0.5, 0.4263], ["C", 0.6667, 0.8333, 0.4263], ["C", 0.5, 1.0, 0.4263], ["C", 0.6667, 0.3333, 0.4263], ["C", 0.8333, 0.6667, 0.4263], ["C", 0.8333, 0.1667, 0.4263], ["Si", 1.0, 0.5, 0.3843], ["Si", 0.1667, 0.8333, 0.3843], ["Si", 0.0, 0.0, 0.3843], ["Si", 0.1667, 0.3333, 0.3843], ["Si", 0.3333, 0.6667, 0.3843], ["Si", 0.3333, 0.1667, 0.3843], ["Si", 0.5, 0.5, 0.3843], ["Si", 0.6667, 0.8333, 0.3843], ["Si", 0.5, 1.0, 0.3843], ["Si", 0.6667, 0.3333, 0.3843], ["Si", 0.8333, 0.6667, 0.3843], ["Si", 0.8333, 0.1667, 0.3843], ["C", 0.1667, 0.6667, 0.3703], ["C", 0.3333, 0.0, 0.3703], ["C", 0.1667, 0.1667, 0.3703], ["C", 0.3333, 0.5, 0.3703], ["C", 0.5, 0.8333, 0.3703], ["C", 0.5, 0.3333, 0.3703], ["C", 0.6667, 0.6667, 0.3703], ["C", 0.8333, 0.0, 0.3703], ["C", 0.6667, 0.1667, 0.3703], ["C", 0.8333, 0.5, 0.3703], ["C", 0.0, 0.8333, 0.3703], ["C", 0.0, 0.3333, 0.3703], ["H", 0.1667, 0.6667, 0.3466], ["H", 0.3333, 0.0, 0.3466], ["H", 0.1667, 0.1667, 0.3466], ["H", 0.3333, 0.5, 0.3466], ["H", 0.5, 0.8333, 0.3466], ["H", 0.5, 0.3333, 0.3466], ["H", 0.6667, 0.6667, 0.3466], ["H", 0.8333, 0.0, 0.3466], ["H", 0.6667, 0.1667, 0.3466], ["H", 0.8333, 0.5, 0.3466], ["H", 0.0, 0.8333, 0.3466], ["H", 0.0, 0.3333, 0.3466], ["Si", 0.005, 0.5055, 0.001], ["Si", 0.1756, 0.8346, 0.9995], ["Si", 0.0075, 0.0013, 0.0006], ["Si", 0.174, 0.333, 0.9995], ["Si", 0.3364, 0.6667, 0.9999], ["Si", 0.3381, 0.1674, 0.999], ["Si", 0.504, 0.5065, 0.0006], ["Si", 0.6733, 0.8381, 0.9998], ["Si", 0.5011, 0.9984, 0.0002], ["Si", 0.6754, 0.3328, 0.0009], ["Si", 0.8339, 0.6643, 0.0004], ["Si", 0.8409, 0.1692, 0.0004], ["C", 0.172, 0.6693, 0.0143], ["C", 0.3369, 0.0018, 0.0138], ["C", 0.1727, 0.1674, 0.0138], ["C", 0.3356, 0.5004, 0.0142], ["C", 0.5039, 0.8337, 0.0138], ["C", 0.506, 0.3359, 0.0127], ["C", 0.6708, 0.6708, 0.0142], ["C", 0.8402, 0.0031, 0.0136], ["C", 0.6716, 0.165, 0.0138], ["C", 0.8365, 0.5, 0.0147], ["C", 0.0053, 0.8326, 0.0133], ["C", 0.0058, 0.336, 0.0133], ["Si", 0.1676, 0.6674, 0.056], ["Si", 0.3335, 0.0002, 0.0558], ["Si", 0.1679, 0.1669, 0.0558], ["Si", 0.3334, 0.5, 0.0559], ["Si", 0.5005, 0.8331, 0.0557], ["Si", 0.5008, 0.3337, 0.0555], ["Si", 0.6672, 0.6675, 0.056], ["Si", 0.8343, 0.0005, 0.0559], ["Si", 0.6675, 0.1662, 0.056], ["Si", 0.8336, 0.5, 0.0563], ["Si", 0.0011, 0.8332, 0.0556], ["Si", 0.0011, 0.3337, 0.0557], ["C", 0.1667, 0.5, 0.0697], ["C", 0.3333, 0.8333, 0.0697], ["C", 0.1667, 1.0, 0.0697], ["C", 0.3333, 0.3333, 0.0697], ["C", 0.5, 0.6667, 0.0697], ["C", 0.5, 0.1667, 0.0697], ["C", 0.6667, 0.5, 0.0697], ["C", 0.8333, 0.8333, 0.0697], ["C", 0.6667, 1.0, 0.0697], ["C", 0.8333, 0.3333, 0.0697], ["C", 0.0, 0.6667, 0.0697], ["C", 0.0, 0.1667, 0.0697], ["Si", 0.1667, 0.5, 0.1116], ["Si", 0.3333, 0.8333, 0.1116], ["Si", 0.1667, 1.0, 0.1116], ["Si", 0.3333, 0.3333, 0.1116], ["Si", 0.5, 0.6667, 0.1116], ["Si", 0.5, 0.1667, 0.1116], ["Si", 0.6667, 0.5, 0.1116], ["Si", 0.8333, 0.8333, 0.1116], ["Si", 0.6667, 1.0, 0.1116], ["Si", 0.8333, 0.3333, 0.1116], ["Si", 0.0, 0.6667, 0.1116], ["Si", 0.0, 0.1667, 0.1116], ["C", 0.1667, 0.6667, 0.1256], ["C", 0.3333, 0.0, 0.1256], ["C", 0.1667, 0.1667, 0.1256], ["C", 0.3333, 0.5, 0.1256], ["C", 0.5, 0.8333, 0.1256], ["C", 0.5, 0.3333, 0.1256], ["C", 0.6667, 0.6667, 0.1256], ["C", 0.8333, 0.0, 0.1256], ["C", 0.6667, 0.1667, 0.1256], ["C", 0.8333, 0.5, 0.1256], ["C", 0.0, 0.8333, 0.1256], ["C", 0.0, 0.3333, 0.1256], ["Si", 0.1667, 0.6667, 0.1675], ["Si", 0.3333, 0.0, 0.1675], ["Si", 0.1667, 0.1667, 0.1675], ["Si", 0.3333, 0.5, 0.1675], ["Si", 0.5, 0.8333, 0.1675], ["Si", 0.5, 0.3333, 0.1675], ["Si", 0.6667, 0.6667, 0.1675], ["Si", 0.8333, 0.0, 0.1675], ["Si", 0.6667, 0.1667, 0.1675], ["Si", 0.8333, 0.5, 0.1675], ["Si", 0.0, 0.8333, 0.1675], ["Si", 0.0, 0.3333, 0.1675], ["C", 1.0, 0.5, 0.1813], ["C", 0.1667, 0.8333, 0.1813], ["C", 0.0, 0.0, 0.1813], ["C", 0.1667, 0.3333, 0.1813], ["C", 0.3333, 0.6667, 0.1813], ["C", 0.3333, 0.1667, 0.1813], ["C", 0.5, 0.5, 0.1813], ["C", 0.6667, 0.8333, 0.1813], ["C", 0.5, 1.0, 0.1813], ["C", 0.6667, 0.3333, 0.1813], ["C", 0.8333, 0.6667, 0.1813], ["C", 0.8333, 0.1667, 0.1813], ["Si", 1.0, 0.5, 0.2233], ["Si", 0.1667, 0.8333, 0.2233], ["Si", 0.0, 0.0, 0.2233], ["Si", 0.1667, 0.3333, 0.2233], ["Si", 0.3333, 0.6667, 0.2233], ["Si", 0.3333, 0.1667, 0.2233], ["Si", 0.5, 0.5, 0.2233], ["Si", 0.6667, 0.8333, 0.2233], ["Si", 0.5, 1.0, 0.2233], ["Si", 0.6667, 0.3333, 0.2233], ["Si", 0.8333, 0.6667, 0.2233], ["Si", 0.8333, 0.1667, 0.2233], ["C", 0.1667, 0.6667, 0.2373], ["C", 0.3333, 0.0, 0.2373], ["C", 0.1667, 0.1667, 0.2373], ["C", 0.3333, 0.5, 0.2373], ["C", 0.5, 0.8333, 0.2373], ["C", 0.5, 0.3333, 0.2373], ["C", 0.6667, 0.6667, 0.2373], ["C", 0.8333, 0.0, 0.2373], ["C", 0.6667, 0.1667, 0.2373], ["C", 0.8333, 0.5, 0.2373], ["C", 0.0, 0.8333, 0.2373], ["C", 0.0, 0.3333, 0.2373], ["H", 0.1667, 0.6667, 0.261], ["H", 0.3333, 0.0, 0.261], ["H", 0.1667, 0.1667, 0.261], ["H", 0.3333, 0.5, 0.261], ["H", 0.5, 0.8333, 0.261], ["H", 0.5, 0.3333, 0.261], ["H", 0.6667, 0.6667, 0.261], ["H", 0.8333, 0.0, 0.261], ["H", 0.6667, 0.1667, 0.261], ["H", 0.8333, 0.5, 0.261], ["H", 0.0, 0.8333, 0.261], ["H", 0.0, 0.3333, 0.261], ["O", 0.1679, 0.8508, 0.6456], ["Mg", 0.3273, 0.0267, 0.6755], ["O", 0.7355, 0.9194, 0.8587], ["O", 0.9737, 0.7495, 0.9103], ["O", 0.368, 0.3819, 0.8054], ["O", 0.2014, 0.8399, 0.781], ["Mg", 0.638, 0.734, 0.8371], ["O", 0.9919, 0.5003, 0.6455], ["O", 0.6576, 0.5011, 0.6884], ["O", 0.1014, 0.8525, 0.8481], ["O", 0.1808, 0.6184, 0.814], ["O", 0.0804, 0.4775, 0.9122], ["O", 0.2262, 0.5203, 0.6971], ["Mg", 0.6652, 0.1452, 0.9447], ["Mg", 0.3791, 0.807, 0.8166], ["Mg", 0.5103, 0.6855, 0.9438], ["O", 0.6165, 0.0786, 0.9045], ["O", 0.6672, 0.8272, 0.6441], ["Mg", 0.7967, 0.1905, 0.7793], ["O", 0.5023, 0.1842, 0.6956], ["O", 0.504, 0.5147, 0.9644], ["Mg", 0.5726, 0.1429, 0.8208], ["O", 0.4506, 0.9667, 0.8452], ["O", 0.4893, 0.9965, 0.6452], ["Mg", 0.489, 0.337, 0.6682], ["Mg", 0.5574, 0.2229, 0.8864], ["Mg", 0.2293, 0.6712, 0.7693], ["Mg", 0.1886, 0.2985, 0.7803], ["Mg", 0.3764, 0.3131, 0.8431], ["O", 0.3101, 0.804, 0.9028], ["O", 0.9448, 0.7013, 0.6998], ["Mg", 0.5325, 0.8738, 0.8815], ["La", 0.6349, 0.4485, 0.7908], ["O", 0.9727, 0.0729, 0.9064], ["La", 0.8494, 0.1794, 0.8679], ["O", 0.7279, 0.4999, 0.7451], ["O", 0.0272, 0.2361, 0.7059], ["Mg", 0.9056, 0.5359, 0.7269], ["O", 0.6209, 0.0013, 0.6969], ["Mg", 0.8187, 0.5037, 0.6657], ["O", 0.5991, 0.1987, 0.7764], ["Mg", 0.854, 0.0044, 0.9427], ["O", 0.8475, 0.1733, 0.9622], ["La", 0.0931, 0.8998, 0.7436], ["O", 0.0093, 0.9975, 0.964], ["O", 0.7871, 0.3609, 0.8815], ["Mg", 0.9814, 0.3312, 0.6715], ["Mg", 0.6446, 0.3495, 0.7151], ["O", 0.1838, 0.8344, 0.9622], ["Mg", 0.2791, 0.9197, 0.8711], ["O", 0.5157, 0.6922, 0.9019], ["Mg", 0.7569, 0.4665, 0.8507], ["Mg", 0.5244, 0.356, 0.9509], ["O", 0.3418, 0.3542, 0.6929], ["Mg", 0.1957, 0.209, 0.718], ["O", 0.3475, 0.6759, 0.6456], ["O", 0.062, 0.3457, 0.8469], ["O", 0.3324, 0.0859, 0.8994], ["O", 0.9925, 0.0016, 0.6436], ["La", 0.4965, 0.9995, 0.7412], ["Mg", 0.9922, 0.4175, 0.813], ["O", 0.4969, 0.002, 0.9642], ["O", 0.5504, 0.295, 0.8429], ["Mg", 0.0277, 0.3573, 0.9467], ["Mg", 0.5253, 0.8465, 0.6673], ["O", 0.8743, 0.5352, 0.8147], ["La", 0.8266, 0.0056, 0.7093], ["O", 0.8352, 0.373, 0.6979], ["O", 0.6809, 0.8489, 0.9632], ["O", 0.148, 0.3304, 0.6433], ["Mg", 0.005, 0.8253, 0.949], ["Mg", 0.1963, 0.6647, 0.9355], ["O", 0.347, 0.175, 0.9624], ["Mg", 0.3167, 0.4853, 0.6629], ["O", 0.0065, 0.3223, 0.7754], ["Mg", 0.0961, 0.4114, 0.7348], ["O", 0.6326, 0.6708, 0.7954], ["O", 0.4869, 0.4954, 0.642], ["O", 0.7084, 0.6199, 0.8606], ["O", 0.1713, 0.3227, 0.9632], ["Mg", 0.0685, 0.724, 0.8144], ["La", 0.9196, 0.8565, 0.8731], ["Mg", 0.6513, 0.1647, 0.6693], ["O", 0.8351, 0.6587, 0.9646], ["O", 0.8321, 0.8344, 0.7423], ["La", 0.2379, 0.5424, 0.8687], ["O", 0.3378, 0.6668, 0.9638], ["La", 0.1653, 0.6819, 0.6853], ["O", 0.0094, 0.5125, 0.9649], ["Mg", 0.0023, 0.8501, 0.6668], ["Mg", 0.3588, 0.9682, 0.9317], ["O", 0.1639, 0.1331, 0.757], ["Mg", 0.3961, 0.5364, 0.7184], ["Mg", 0.7361, 0.6564, 0.719], ["O", 0.0916, 0.5946, 0.7382], ["O", 0.7255, 0.0221, 0.7545], ["O", 0.6583, 0.3314, 0.6435], ["Mg", 0.5432, 0.5334, 0.8894], ["O", 0.3359, 0.3798, 0.8798], ["O", 0.582, 0.3956, 0.9111], ["Mg", 0.6482, 0.6515, 0.6634], ["O", 0.2941, 0.891, 0.7099], ["O", 0.4497, 0.7869, 0.7761], ["La", 0.2191, 0.2083, 0.9182], ["O", 0.8338, 0.6776, 0.6435], ["Mg", 0.4137, 0.5842, 0.7951], ["La", 0.8482, 0.5089, 0.9216], ["O", 0.8252, 0.1765, 0.6462], ["O", 0.1343, 0.0288, 0.694], ["O", 0.2944, 0.4898, 0.7568], ["O", 0.6809, 0.3248, 0.9639], ["O", 0.4393, 0.6819, 0.8378], ["O", 0.5791, 0.7023, 0.7016], ["Mg", 0.1576, 0.1685, 0.6621], ["O", 0.7818, 0.216, 0.8218], ["Mg", 0.671, 0.8278, 0.768], ["O", 0.3305, 0.1713, 0.6439]]}, "structure_after_r2scan": {"lattice_angstrom": [[9.228, 5.328, 0.0], [-9.228, 5.328, 0.0], [0.0, 0.0, 45.105]], "sites_fractional": [["Si", 0.9963, 0.4994, 0.6085], ["Si", 0.1647, 0.8358, 0.6087], ["Si", 0.9937, 0.9988, 0.6073], ["Si", 0.1582, 0.331, 0.6063], ["Si", 0.3334, 0.6691, 0.6085], ["Si", 0.3296, 0.1655, 0.6071], ["Si", 0.4944, 0.4973, 0.6055], ["Si", 0.6653, 0.8328, 0.6077], ["Si", 0.4952, 0.9986, 0.6083], ["Si", 0.6617, 0.3307, 0.6071], ["Si", 0.8307, 0.6677, 0.6067], ["Si", 0.8276, 0.166, 0.6092], ["C", 0.1648, 0.6675, 0.5952], ["C", 0.3304, 0.9994, 0.5939], ["C", 0.1628, 0.1659, 0.5935], ["C", 0.3278, 0.4996, 0.5936], ["C", 0.4984, 0.8338, 0.5941], ["C", 0.4962, 0.3315, 0.593], ["C", 0.6633, 0.6655, 0.5932], ["C", 0.8294, 0.0008, 0.594], ["C", 0.6622, 0.1646, 0.594], ["C", 0.8305, 0.4996, 0.594], ["C", 0.998, 0.8336, 0.5937], ["C", 0.9938, 0.3326, 0.5938], ["Si", 0.1664, 0.6669, 0.5525], ["Si", 0.3328, 0.9997, 0.552], ["Si", 0.1659, 0.1663, 0.5517], ["Si", 0.3321, 0.5002, 0.5517], ["Si", 0.4998, 0.8335, 0.5521], ["Si", 0.4993, 0.3326, 0.5515], ["Si", 0.6663, 0.6666, 0.5516], ["Si", 0.8324, 0.0004, 0.5521], ["Si", 0.6659, 0.1658, 0.5521], ["Si", 0.833, 0.4998, 0.552], ["Si", 1.0, 0.8334, 0.5519], ["Si", 0.9983, 0.333, 0.5519], ["C", 0.1667, 0.5, 0.5379], ["C", 0.3333, 0.8333, 0.5379], ["C", 0.1667, 1.0, 0.5379], ["C", 0.3333, 0.3333, 0.5379], ["C", 0.5, 0.6667, 0.5379], ["C", 0.5, 0.1667, 0.5379], ["C", 0.6667, 0.5, 0.5379], ["C", 0.8333, 0.8333, 0.5379], ["C", 0.6667, 1.0, 0.5379], ["C", 0.8333, 0.3333, 0.5379], ["C", 0.0, 0.6667, 0.5379], ["C", 0.0, 0.1667, 0.5379], ["Si", 0.1667, 0.5, 0.4959], ["Si", 0.3333, 0.8333, 0.4959], ["Si", 0.1667, 1.0, 0.4959], ["Si", 0.3333, 0.3333, 0.4959], ["Si", 0.5, 0.6667, 0.4959], ["Si", 0.5, 0.1667, 0.4959], ["Si", 0.6667, 0.5, 0.4959], ["Si", 0.8333, 0.8333, 0.4959], ["Si", 0.6667, 1.0, 0.4959], ["Si", 0.8333, 0.3333, 0.4959], ["Si", 0.0, 0.6667, 0.4959], ["Si", 0.0, 0.1667, 0.4959], ["C", 0.1667, 0.6667, 0.4819], ["C", 0.3333, 0.0, 0.4819], ["C", 0.1667, 0.1667, 0.4819], ["C", 0.3333, 0.5, 0.4819], ["C", 0.5, 0.8333, 0.4819], ["C", 0.5, 0.3333, 0.4819], ["C", 0.6667, 0.6667, 0.4819], ["C", 0.8333, 0.0, 0.4819], ["C", 0.6667, 0.1667, 0.4819], ["C", 0.8333, 0.5, 0.4819], ["C", 0.0, 0.8333, 0.4819], ["C", 0.0, 0.3333, 0.4819], ["Si", 0.1667, 0.6667, 0.4401], ["Si", 0.3333, 0.0, 0.4401], ["Si", 0.1667, 0.1667, 0.4401], ["Si", 0.3333, 0.5, 0.4401], ["Si", 0.5, 0.8333, 0.4401], ["Si", 0.5, 0.3333, 0.4401], ["Si", 0.6667, 0.6667, 0.4401], ["Si", 0.8333, 0.0, 0.4401], ["Si", 0.6667, 0.1667, 0.4401], ["Si", 0.8333, 0.5, 0.4401], ["Si", 0.0, 0.8333, 0.4401], ["Si", 0.0, 0.3333, 0.4401], ["C", 1.0, 0.5, 0.4263], ["C", 0.1667, 0.8333, 0.4263], ["C", 0.0, 0.0, 0.4263], ["C", 0.1667, 0.3333, 0.4263], ["C", 0.3333, 0.6667, 0.4263], ["C", 0.3333, 0.1667, 0.4263], ["C", 0.5, 0.5, 0.4263], ["C", 0.6667, 0.8333, 0.4263], ["C", 0.5, 1.0, 0.4263], ["C", 0.6667, 0.3333, 0.4263], ["C", 0.8333, 0.6667, 0.4263], ["C", 0.8333, 0.1667, 0.4263], ["Si", 1.0, 0.5, 0.3843], ["Si", 0.1667, 0.8333, 0.3843], ["Si", 0.0, 0.0, 0.3843], ["Si", 0.1667, 0.3333, 0.3843], ["Si", 0.3333, 0.6667, 0.3843], ["Si", 0.3333, 0.1667, 0.3843], ["Si", 0.5, 0.5, 0.3843], ["Si", 0.6667, 0.8333, 0.3843], ["Si", 0.5, 1.0, 0.3843], ["Si", 0.6667, 0.3333, 0.3843], ["Si", 0.8333, 0.6667, 0.3843], ["Si", 0.8333, 0.1667, 0.3843], ["C", 0.1667, 0.6667, 0.3703], ["C", 0.3333, 0.0, 0.3703], ["C", 0.1667, 0.1667, 0.3703], ["C", 0.3333, 0.5, 0.3703], ["C", 0.5, 0.8333, 0.3703], ["C", 0.5, 0.3333, 0.3703], ["C", 0.6667, 0.6667, 0.3703], ["C", 0.8333, 0.0, 0.3703], ["C", 0.6667, 0.1667, 0.3703], ["C", 0.8333, 0.5, 0.3703], ["C", 0.0, 0.8333, 0.3703], ["C", 0.0, 0.3333, 0.3703], ["H", 0.1667, 0.6667, 0.3466], ["H", 0.3333, 0.0, 0.3466], ["H", 0.1667, 0.1667, 0.3466], ["H", 0.3333, 0.5, 0.3466], ["H", 0.5, 0.8333, 0.3466], ["H", 0.5, 0.3333, 0.3466], ["H", 0.6667, 0.6667, 0.3466], ["H", 0.8333, 0.0, 0.3466], ["H", 0.6667, 0.1667, 0.3466], ["H", 0.8333, 0.5, 0.3466], ["H", 0.0, 0.8333, 0.3466], ["H", 0.0, 0.3333, 0.3466], ["Si", 0.0035, 0.5043, 0.0009], ["Si", 0.1744, 0.8328, 0.9991], ["Si", 0.0062, 0.9999, 0.0003], ["Si", 0.1726, 0.3317, 0.9993], ["Si", 0.3346, 0.6653, 0.9997], ["Si", 0.3359, 0.1655, 0.9991], ["Si", 0.5025, 0.5055, 0.0006], ["Si", 0.6709, 0.8358, 0.9996], ["Si", 0.4989, 0.9966, 0.0002], ["Si", 0.6744, 0.3319, 0.0009], ["Si", 0.8319, 0.6626, 0.0003], ["Si", 0.8386, 0.1674, 0.0003], ["C", 0.1706, 0.6678, 0.0142], ["C", 0.3353, 0.0003, 0.0138], ["C", 0.1709, 0.1661, 0.0138], ["C", 0.3343, 0.4993, 0.0141], ["C", 0.5023, 0.8323, 0.0137], ["C", 0.5048, 0.3348, 0.0127], ["C", 0.6694, 0.6694, 0.0143], ["C", 0.8386, 0.0015, 0.0134], ["C", 0.6698, 0.1636, 0.0138], ["C", 0.8355, 0.4991, 0.0147], ["C", 0.0039, 0.8314, 0.0131], ["C", 0.0043, 0.3346, 0.0131], ["Si", 0.1675, 0.6672, 0.0559], ["Si", 0.333, 0.9997, 0.0557], ["Si", 0.1676, 0.1665, 0.0557], ["Si", 0.3331, 0.4998, 0.0558], ["Si", 0.5002, 0.8327, 0.0556], ["Si", 0.5007, 0.3336, 0.0554], ["Si", 0.6669, 0.6673, 0.0558], ["Si", 0.834, 0.0001, 0.0557], ["Si", 0.6672, 0.1659, 0.0558], ["Si", 0.8335, 0.4998, 0.0562], ["Si", 0.001, 0.8329, 0.0554], ["Si", 0.0008, 0.3335, 0.0555], ["C", 0.1667, 0.5, 0.0697], ["C", 0.3333, 0.8333, 0.0697], ["C", 0.1667, 1.0, 0.0697], ["C", 0.3333, 0.3333, 0.0697], ["C", 0.5, 0.6667, 0.0697], ["C", 0.5, 0.1667, 0.0697], ["C", 0.6667, 0.5, 0.0697], ["C", 0.8333, 0.8333, 0.0697], ["C", 0.6667, 1.0, 0.0697], ["C", 0.8333, 0.3333, 0.0697], ["C", 0.0, 0.6667, 0.0697], ["C", 0.0, 0.1667, 0.0697], ["Si", 0.1667, 0.5, 0.1116], ["Si", 0.3333, 0.8333, 0.1116], ["Si", 0.1667, 1.0, 0.1116], ["Si", 0.3333, 0.3333, 0.1116], ["Si", 0.5, 0.6667, 0.1116], ["Si", 0.5, 0.1667, 0.1116], ["Si", 0.6667, 0.5, 0.1116], ["Si", 0.8333, 0.8333, 0.1116], ["Si", 0.6667, 1.0, 0.1116], ["Si", 0.8333, 0.3333, 0.1116], ["Si", 0.0, 0.6667, 0.1116], ["Si", 0.0, 0.1667, 0.1116], ["C", 0.1667, 0.6667, 0.1256], ["C", 0.3333, 0.0, 0.1256], ["C", 0.1667, 0.1667, 0.1256], ["C", 0.3333, 0.5, 0.1256], ["C", 0.5, 0.8333, 0.1256], ["C", 0.5, 0.3333, 0.1256], ["C", 0.6667, 0.6667, 0.1256], ["C", 0.8333, 0.0, 0.1256], ["C", 0.6667, 0.1667, 0.1256], ["C", 0.8333, 0.5, 0.1256], ["C", 0.0, 0.8333, 0.1256], ["C", 0.0, 0.3333, 0.1256], ["Si", 0.1667, 0.6667, 0.1675], ["Si", 0.3333, 0.0, 0.1675], ["Si", 0.1667, 0.1667, 0.1675], ["Si", 0.3333, 0.5, 0.1675], ["Si", 0.5, 0.8333, 0.1675], ["Si", 0.5, 0.3333, 0.1675], ["Si", 0.6667, 0.6667, 0.1675], ["Si", 0.8333, 0.0, 0.1675], ["Si", 0.6667, 0.1667, 0.1675], ["Si", 0.8333, 0.5, 0.1675], ["Si", 0.0, 0.8333, 0.1675], ["Si", 0.0, 0.3333, 0.1675], ["C", 1.0, 0.5, 0.1813], ["C", 0.1667, 0.8333, 0.1813], ["C", 0.0, 0.0, 0.1813], ["C", 0.1667, 0.3333, 0.1813], ["C", 0.3333, 0.6667, 0.1813], ["C", 0.3333, 0.1667, 0.1813], ["C", 0.5, 0.5, 0.1813], ["C", 0.6667, 0.8333, 0.1813], ["C", 0.5, 1.0, 0.1813], ["C", 0.6667, 0.3333, 0.1813], ["C", 0.8333, 0.6667, 0.1813], ["C", 0.8333, 0.1667, 0.1813], ["Si", 1.0, 0.5, 0.2233], ["Si", 0.1667, 0.8333, 0.2233], ["Si", 0.0, 0.0, 0.2233], ["Si", 0.1667, 0.3333, 0.2233], ["Si", 0.3333, 0.6667, 0.2233], ["Si", 0.3333, 0.1667, 0.2233], ["Si", 0.5, 0.5, 0.2233], ["Si", 0.6667, 0.8333, 0.2233], ["Si", 0.5, 1.0, 0.2233], ["Si", 0.6667, 0.3333, 0.2233], ["Si", 0.8333, 0.6667, 0.2233], ["Si", 0.8333, 0.1667, 0.2233], ["C", 0.1667, 0.6667, 0.2373], ["C", 0.3333, 0.0, 0.2373], ["C", 0.1667, 0.1667, 0.2373], ["C", 0.3333, 0.5, 0.2373], ["C", 0.5, 0.8333, 0.2373], ["C", 0.5, 0.3333, 0.2373], ["C", 0.6667, 0.6667, 0.2373], ["C", 0.8333, 0.0, 0.2373], ["C", 0.6667, 0.1667, 0.2373], ["C", 0.8333, 0.5, 0.2373], ["C", 0.0, 0.8333, 0.2373], ["C", 0.0, 0.3333, 0.2373], ["H", 0.1667, 0.6667, 0.261], ["H", 0.3333, 0.0, 0.261], ["H", 0.1667, 0.1667, 0.261], ["H", 0.3333, 0.5, 0.261], ["H", 0.5, 0.8333, 0.261], ["H", 0.5, 0.3333, 0.261], ["H", 0.6667, 0.6667, 0.261], ["H", 0.8333, 0.0, 0.261], ["H", 0.6667, 0.1667, 0.261], ["H", 0.8333, 0.5, 0.261], ["H", 0.0, 0.8333, 0.261], ["H", 0.0, 0.3333, 0.261], ["O", 0.1658, 0.8457, 0.6454], ["Mg", 0.324, 0.0199, 0.6749], ["O", 0.7227, 0.9057, 0.8591], ["O", 0.9668, 0.7432, 0.9103], ["O", 0.3577, 0.3656, 0.8057], ["O", 0.1868, 0.8251, 0.7804], ["Mg", 0.6267, 0.7183, 0.8375], ["O", 0.9893, 0.4962, 0.6453], ["O", 0.6535, 0.4946, 0.6885], ["O", 0.0899, 0.845, 0.8472], ["O", 0.1701, 0.6067, 0.8143], ["O", 0.0713, 0.4706, 0.9119], ["O", 0.2204, 0.5111, 0.6967], ["Mg", 0.6612, 0.1428, 0.9448], ["Mg", 0.3715, 0.791, 0.8169], ["Mg", 0.5057, 0.6804, 0.944], ["O", 0.5939, 0.0623, 0.9057], ["O", 0.6636, 0.8218, 0.6439], ["Mg", 0.7882, 0.1792, 0.78], ["O", 0.498, 0.1767, 0.6952], ["O", 0.5022, 0.5131, 0.9644], ["Mg", 0.5616, 0.1285, 0.8213], ["O", 0.4389, 0.9506, 0.845], ["O", 0.489, 0.9934, 0.6449], ["Mg", 0.4858, 0.3308, 0.6677], ["Mg", 0.5464, 0.2133, 0.8871], ["Mg", 0.218, 0.6599, 0.7697], ["Mg", 0.1786, 0.2846, 0.7806], ["Mg", 0.3658, 0.2971, 0.8436], ["O", 0.3017, 0.7904, 0.9016], ["O", 0.941, 0.6937, 0.6996], ["Mg", 0.5193, 0.8601, 0.8817], ["La", 0.6263, 0.4336, 0.7911], ["O", 0.9629, 0.0656, 0.9061], ["La", 0.8402, 0.1671, 0.8684], ["O", 0.7213, 0.4894, 0.7455], ["O", 0.0252, 0.2266, 0.7049], ["Mg", 0.8997, 0.5261, 0.7269], ["O", 0.6218, 0.9973, 0.6971], ["Mg", 0.8151, 0.4985, 0.6655], ["O", 0.5894, 0.1854, 0.7767], ["Mg", 0.8491, 0.9992, 0.9431], ["O", 0.8437, 0.1697, 0.9621], ["La", 0.0857, 0.8886, 0.7432], ["O", 0.0074, 0.9949, 0.9636], ["O", 0.7756, 0.3461, 0.8827], ["Mg", 0.9795, 0.3243, 0.6707], ["Mg", 0.6388, 0.3412, 0.7149], ["O", 0.181, 0.8299, 0.962], ["Mg", 0.2669, 0.9069, 0.8704], ["O", 0.5025, 0.6781, 0.902], ["Mg", 0.7471, 0.4529, 0.8516], ["Mg", 0.5206, 0.3527, 0.9518], ["O", 0.3376, 0.346, 0.6925], ["Mg", 0.1952, 0.2016, 0.7183], ["O", 0.3444, 0.6715, 0.6454], ["O", 0.054, 0.3306, 0.8469], ["O", 0.3232, 0.0739, 0.8987], ["O", 0.9933, 0.9989, 0.6434], ["La", 0.4904, 0.9879, 0.7411], ["Mg", 0.9837, 0.4052, 0.8135], ["O", 0.4947, 0.999, 0.9643], ["O", 0.541, 0.2814, 0.8433], ["Mg", 0.0236, 0.3532, 0.9468], ["Mg", 0.5237, 0.8433, 0.6673], ["O", 0.8637, 0.52, 0.8154], ["La", 0.8257, 0.0005, 0.711], ["O", 0.8306, 0.3646, 0.6976], ["O", 0.6768, 0.8445, 0.9631], ["O", 0.1468, 0.3265, 0.643], ["Mg", 0.0027, 0.8211, 0.949], ["Mg", 0.1892, 0.6585, 0.9358], ["O", 0.3441, 0.1736, 0.9626], ["Mg", 0.3151, 0.4811, 0.6627], ["O", 0.9978, 0.3116, 0.7754], ["Mg", 0.0909, 0.4009, 0.7345], ["O", 0.6235, 0.6562, 0.7956], ["O", 0.4849, 0.4914, 0.6418], ["O", 0.6999, 0.608, 0.8614], ["O", 0.1688, 0.3209, 0.963], ["Mg", 0.0576, 0.7117, 0.8145], ["La", 0.9097, 0.8478, 0.873], ["Mg", 0.6502, 0.1603, 0.6691], ["O", 0.8314, 0.6563, 0.9645], ["O", 0.8253, 0.8222, 0.7429], ["La", 0.2298, 0.529, 0.8691], ["O", 0.3345, 0.6645, 0.9636], ["La", 0.1603, 0.6731, 0.6847], ["O", 0.0065, 0.51, 0.9646], ["Mg", 0.0, 0.8457, 0.6663], ["Mg", 0.3689, 0.9599, 0.9294], ["O", 0.1539, 0.1212, 0.7569], ["Mg", 0.3902, 0.5266, 0.7182], ["Mg", 0.7285, 0.6462, 0.7194], ["O", 0.0856, 0.5827, 0.7379], ["O", 0.7183, 0.0091, 0.7559], ["O", 0.6556, 0.3277, 0.6433], ["Mg", 0.5332, 0.521, 0.89], ["O", 0.3265, 0.3657, 0.8801], ["O", 0.5728, 0.3853, 0.9116], ["Mg", 0.6456, 0.6468, 0.6634], ["O", 0.293, 0.883, 0.7094], ["O", 0.4386, 0.7712, 0.7759], ["La", 0.2126, 0.1955, 0.9193], ["O", 0.8309, 0.6728, 0.6434], ["Mg", 0.4046, 0.5676, 0.7949], ["La", 0.8415, 0.5029, 0.9222], ["O", 0.8226, 0.1733, 0.6455], ["O", 0.1319, 0.0208, 0.6941], ["O", 0.2879, 0.4711, 0.7562], ["O", 0.6797, 0.3234, 0.9639], ["O", 0.4279, 0.6637, 0.8374], ["O", 0.5724, 0.6944, 0.7015], ["Mg", 0.155, 0.1653, 0.6629], ["O", 0.7714, 0.2015, 0.8224], ["Mg", 0.663, 0.8132, 0.7684], ["O", 0.3268, 0.1668, 0.6436]]}, "definitions": "The barrier for holes is the channel's valence edge less the insulator's, and that for electrons is the insulator's conduction edge less the channel's. By our own rule, the glass's valence edge passes over one filled level for every 20 anions, which in oxides usually puts it 0.2 to 0.7 eV under the highest, and with nitrogen can put it further. Its conduction edge passes over up to as many empty levels that are spread over fewer than ten atoms.", "run_times": ["r²SCAN and HSE06 on the channel's crystal (8 atoms): 8 s on 16 vCPUs (Intel Xeon).", "melt, quench and vibrations of the glass with PET-MAD, 6 runs (126 atoms): 1,002 to 2,464 s each on 4 vCPUs (AMD EPYC, Intel Xeon).", "r²SCAN relaxation of the glass in the DFT code, 6 runs (126 atoms): 178 to 383 s each on 16 vCPUs (AMD EPYC, Intel Xeon).", "levels of the glass in the DFT code, once with HSE06 and twice with dielectric-dependent PBE0, 6 runs (126 atoms): 284 to 640 s each on 16 vCPUs (AMD EPYC, Intel Xeon).", "melt and quench of the insulator on the channel with PET-MAD, 10 runs (285 atoms): 657 to 2,538 s each on 16 vCPUs (AMD EPYC, Intel Xeon).", "r²SCAN relaxation of the stack in the DFT code, 10 runs (381 atoms): 284 to 684 s each on 16 vCPUs (Intel Xeon)."]}